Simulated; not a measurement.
{"formula": "AgVO2(SeO3)", "space_group": "Pbcm", "property": "quasiparticle band gap", "method": {"name": "G₀W₀ from r²SCAN with the DFT code's correction for the incomplete basis, without phonons or spin–orbit coupling, but for the values that name the coupling", "program": "The DFT code, with the basis correction from", "known_error": "In our tests on 28 compounds of Ti, V or Cr, G₀W₀ from r²SCAN with the basis correction and the self-energy's diagonal alone missed 9 measured band gaps by 0.3 eV on average (by 6% in the median) and by 0.9 at worst, and was too wide in 7 and too narrow in 2. It lay from 0.27 eV below to 2.61 eV above the 19 measured optical gaps, which excitons can lower, and differed from them by 32% in the median. Spin–orbit coupling was included in 24 of those tests."}, "notes": ["For the gap with spin–orbit coupling, each band edge is moved as the coupling moves it in r²SCAN.", "Excitons absorb light below this gap: by some tens of meV in a covalent semiconductor, by up to several tenths of an eV in an oxide, and by 1 to 4 eV where molecular ions or separate groups, such as NO₂⁻ or VO₄³⁻, hold them.", "Coordinates of k are in the reciprocal axes of the conventional cell."], "structure": {"cell": {"a": 4.145, "b": 20.187, "c": 5.22}, "sites": [["Ag", "4d", 0.1274, 0.0171, 0.25], ["V", "4d", 0.0517, 0.6927, 0.25], ["Se", "4d", 0.3077, 0.3791, 0.25], ["O", "4c", 0.0403, 0.25, 0], ["O", "4d", 0.3882, 0.4607, 0.25], ["O", "4d", 0.4358, 0.6876, 0.25], ["O", "8e", 0.0384, 0.1196, 0.0046]], "relaxed_in": "r²SCAN", "starting_structure": "a calculated one from the Materials Project"}, "values": {"band_gap_eV": 2.3, "gap_type": "direct, or nearly so", "valence_top_at": "Γ", "conduction_bottom_at": "Γ", "least_direct_gap_eV": 2.3, "numerical_error_eV": 0.25, "quasiparticle_weight_at_valence_top": 0.72, "quasiparticle_weight_at_conduction_bottom": 0.7, "gap_between_the_same_states_in_r²SCAN_eV": 0.76, "gap_between_the_same_states_with_bare_exchange_eV": 13.0, "band_gap_with_spin_orbit_eV": 2.27, "least_direct_gap_with_spin_orbit_eV": 2.27}, "ground_state": {"method": "r²SCAN", "program": "dft", "energy_above_hull_meV_per_atom": 0, "band_gap_eV": 0.75, "magnetic_order": "none"}, "notes_on_the_results": {"notes": ["Other k-points, in another valley or along a flat band, lie so near an edge in energy that whether the gap is direct is too close to tell. Taken at face value, the valence band is 0.01 eV lower at a point near k = (0, 0.5, 0.29) than at Γ, and the conduction band is 0.02 eV higher at a point near k = (0.22, 0, 0) than at Γ.", "On 18 k-points, with the screening and the empty bands cut off at 100 eV, G₀W₀'s gap is an unconverged 2.32 eV between the final edge states. Extrapolating the mesh, from 9 and 18 points, changes that by +0.05 eV. The DFT code's own correction for the incomplete basis, taken from two further runs on that finer mesh, one without it and one with it and with the program's own choice of bands and screening cutoff, changes it by −0.07 eV. The numerical error is about ±0.25 eV, mostly from the basis. The basis's share of that error isn't measured for this crystal, but is taken as 40% of the correction, and at least 0.25 eV.", "G₀W₀ more than doubles r²SCAN's gap, so it depends more than usual on that start. In our tests on 14 such crystals (with an extrapolated basis), a start from HSE06 gave 0.1 to 1.3 eV more, with a median of 0.45.", "The compact d levels of Ag and V converge very slowly with the basis in GW, so where they form a band edge, the gap rests on the DFT code's correction for that basis, and may be off by a few tenths of an eV. Its accuracy isn't established for V, where the error may be larger.", "As is usual, this G₀W₀ takes only the self-energy's diagonal, and linearises the quasiparticle equation. The weights Z are from the runs without the basis correction.", "The DFT code gives the quasiparticle levels and their correction for the basis, and our own scripts extrapolate them in k-points and interpolate them onto a denser mesh of k-points."]}, "run_times": {"this_property": ["G₀W₀@r²SCAN quasiparticle energies with their ground state, 2 runs (32 atoms, 1,148 bands, 100 eV screening cutoff): 26 s (9 k-points) and 67 s (18 k-points) on 16 vCPUs (AMD EPYC).", "r²SCAN single point with band energies (32 atoms, 48 k-points, bands at 7 k-points): 10 s on 16 vCPUs (AMD EPYC).", "r²SCAN single point with band energies (32 atoms, 48 k-points, bands at 1 k-point): 36 s on 4 vCPUs (AMD EPYC).", "G₀W₀@r²SCAN quasiparticle energies without the basis correction, with their ground state (32 atoms, 18 k-points, 1,148 bands, 100 eV screening cutoff): 7.6 min on 4 vCPUs (Intel Xeon).", "G₀W₀@r²SCAN quasiparticle energies with the basis correction, with their ground state (32 atoms, 18 k-points, 736 bands, 100 eV screening cutoff): 6.5 min on 4 vCPUs (Intel Xeon).", "r²SCAN+SOC single point with band energies (32 atoms, 32 k-points, with a search for the band edges over many further k-points): 39 s on 16 vCPUs (AMD EPYC).", "Together these used 97 vCPU-minutes."]}}